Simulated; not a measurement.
{"formula": "V2B3", "space_group": "Cmcm", "property": "vacancy", "of": {"defect": "B vacancy", "site": ["B", "4c", 0, 0.4764, 0.25], "charge": 0}, "method": {"name": "r²SCAN supercell, relaxed in a fixed cell", "program": "dft", "known_error": "In 25 pure metals the vacancy's energy was 0.3 eV from the measured one on average and up to 1.1 eV off; no alloy or metallic compound was checked, and of magnetic compounds only two oxides, whose O vacancies were 0.3 and 0.9 eV too high."}, "notes": ["It is in a supercell of 100 atoms that repeats every 9.4 Å.", "In the compound the chemical potential of B is at most its element's, and wherever it is lower, the vacancy costs less by as much.", "An element's sites are numbered in the order in which the structure lists them."], "values": {"formation_energy_with_its_atom_put_in_its_element_eV": 1.23, "the_same_with_no_atom_moved_eV": 1.33, "element_as": "α-rhombohedral B (space group R-3m)", "change_of_net_moment_muB": 0.0}, "structure": {"cell": {"a": 3.022, "b": 18.337, "c": 2.97}, "sites": [["V", "4c", 0, 0.0706, 0.25], ["V", "4c", 0, 0.7949, 0.25], ["B", "4c", 0, 0.3823, 0.25], ["B", "4c", 0, 0.4764, 0.25], ["B", "4c", 0, 0.669, 0.25]], "relaxed_in": "r²SCAN", "starting_structure": "a measured one from the Crystallography Open Database"}, "ground_state": {"method": "r²SCAN", "program": "dft", "energy_above_hull_meV_per_atom": 0, "magnetic_order": "none"}, "notes_on_the_results": {"notes": ["Of the sites that DFT relaxed, the cheapest is B2.", "Relaxing moves the nearest atoms: 3 B by 0.05 Å inwards on average.", "A learned potential (PET-OMat) gave DFT its first guesses, and found no other low minimum by pushing the atoms around this vacancy. Also relaxed: B1, 0.44 eV higher (its largest move is B's 0.05 Å); B3, 1.19 eV higher (its largest move is B's 0.04 Å)."]}, "run_times": {"this_property": ["The learned potential PET-OMat, relaxations of a supercell with a vacancy (99 atoms, 3 defect positions): 72 s on 16 vCPUs (AMD EPYC).", "r²SCAN relaxation in a fixed cell, 4 runs (18 k-points): from 3.5 min (99 atoms, 3 steps) to 7.9 min (99 atoms, 4 steps) on 16 vCPUs, summing to 21 min.", "r²SCAN single point, 11 runs: from 27 s (10 atoms, 1,800 k-points) to 28 min (99 atoms, 180 k-points) on 16 vCPUs, summing to 68 min.", "r²SCAN single point (10 atoms, 180 k-points): 7 s on 4 vCPUs (Intel Xeon).", "Together these used 24 vCPU-hours.", "Its runs, timed or not, include those on the perfect crystal, but not any shared ones behind its element's energy."]}}